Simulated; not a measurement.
{"formula": "RhPd6Au", "space_group": "P4/mmm", "property": "electric field gradients and quadrupole couplings", "method": {"name": "r²SCAN", "program": "our DFT code", "known_error": "These runs use our DFT code's usual PAW data, as the ground state did."}, "notes": ["The gradients are for atoms at rest. Vzz is the tensor's principal value of largest size. A coupling is the size of eQVzz/h, for the isotope's tabulated quadrupole moment Q (Stone, IAEA, INDC(NDS)-0833, 2021). A site's number counts its element's sites in the structure's order.", "Spin–orbit coupling is left out, which can move the gradients at and beside Au. In our tests it moved some heavy elements' by next to nothing, and Bi's in Bi₂Se₃ by over half.", "The gradients are those of the magnetic state, whose order, uneven filling of the orbitals or slight distortion can give a site a gradient or an asymmetry that the structure's symmetry forbids. Where it makes a site's atoms differ, the largest is given. An NQR line leaves out the hyperfine field of that order, which would split it.", "The remaining notes are on the crystal's structure and ground state.", "The magnetic orders were compared without spin–orbit coupling, which is strong on Rh, and can change which is lowest.", "r²SCAN can give a metal moments that are too large, or that the real one lacks, and can choose the wrong order."], "caution": "Some of these results are doubtful; see the notes after them.", "structure": {"cell": {"a": 3.925, "c": 7.886}, "sites": [["Rh", "1a", 0, 0, 0], ["Pd", "1c", 0.5, 0.5, 0], ["Pd", "1d", 0.5, 0.5, 0.5], ["Pd", "4i", 0, 0.5, 0.2424], ["Au", "1b", 0, 0, 0.5]], "relaxed_in": "r²SCAN", "starting_structure": "a calculated one from the Alexandria database"}, "values": {"sites": {"Rh": {"Vzz_1e21_V_per_m2": -1.51, "asymmetry": 0.0}, "Pd1": {"Vzz_1e21_V_per_m2": -1.84, "asymmetry": 0.0, "isotope": "105Pd", "quadrupole_coupling_size_MHz": 29.4, "highest_NQR_line_MHz": 8.82}, "Pd2": {"Vzz_1e21_V_per_m2": 1.87, "asymmetry": 0.0, "isotope": "105Pd", "quadrupole_coupling_size_MHz": 29.8, "highest_NQR_line_MHz": 8.93}, "Pd3": {"Vzz_1e21_V_per_m2": -0.35, "asymmetry": 0.69, "isotope": "105Pd", "quadrupole_coupling_size_MHz": 5.55, "highest_NQR_line_MHz": 1.55}, "Au": {"Vzz_1e21_V_per_m2": 2.34, "asymmetry": 0.0, "Vzz_axis": "along c", "isotope": "197Au", "quadrupole_coupling_size_MHz": 30.9, "highest_NQR_line_MHz": 15.5}}}, "ground_state": {"method": "r²SCAN", "program": "our DFT code", "energy_above_hull_meV_per_atom": 29, "magnetic_order": "ferromagnetic"}, "notes_on_the_results": {"notes": ["By Löwdin's projections in our DFT code, Au's d orbitals hold 9.71 electrons, and dxy + dx²−y² − (dxz + dyz)/2 − dz² is 0.00, with z along the axis of Vzz. These counts move charge from anions to cations, so they compare only between sites with like neighbours, and to about 0.03 electron. A positive imbalance makes Vzz more positive, but uneven p orbitals, which aren't counted, often outweigh it.", "The gradient at Pd1, Pd2 and Pd3 is what is left of large parts that cancel. In our repeats of gradients over 0.3 × 10²¹ V/m² that passed our other checks, our DFT code's and VASP's sizes differed by over a quarter at 3 of 36 sites of Pd.", "The gradient at Au is less sure than the known error says. Those of linear gold(I) were 11 to 38% too small, and those of square-planar gold(III) up to 1.9 mm/s off, most of all where the measured one is near zero.", "At Rh, Pd1, Pd2 and Pd3, a coarser mesh of k-points may change the gradient by up to a quarter, or by 0.04 × 10²¹ V/m² where it is small."]}, "run_times": {"this_property": ["Our DFT code, r²SCAN single point with electric field gradients (8 atoms, 3,150 k-points, spin-polarised): 28 s on 16 vCPUs (Intel Xeon).", "Our DFT code, r²SCAN single point with electric field gradients on a coarser k-mesh as a check (8 atoms, 1,536 k-points, spin-polarised): 2.2 min on 4 vCPUs (Intel Xeon).", "Our DFT code, r²SCAN single point (8 atoms, 784 k-points, spin-polarised): 73 s on 4 vCPUs (AMD EPYC).", "Together these used 21 vCPU-minutes."]}}